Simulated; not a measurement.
{"formula": "Ca2ScAlS5", "space_group": "Cmc2_1", "property": "spontaneous polarisation and its reversal", "method": {"name": "r²SCAN, by the Berry phase along a path from a relaxed non-polar structure, at 0 K", "program": "The DFT code, with our own scripts for that structure, the path, the branch and the barrier", "known_error": "In our tests on 22 ferroelectric phases, the polarisation at 0 K was typically 28% from the one measured at finite temperature and usually too high, by half or more in all five with barriers under 5 meV per atom. At worst it was 6.6 times the measured one in SrBi₂Ta₂O₉ and 3.5 times in Sn₂P₂S₆, or 1.9 and 2.3 times other published values, which we took up only after seeing those misses. No measurement tests the barrier or the field."}, "notes": ["The polarisation is the change from the reference, a non-polar structure halfway to the reversed crystal, on the one branch that the Berry phase follows over 6 points of a path from there to the crystal, which are interpolated and not relaxed. It is the charge that this route carries, and one that moves other atoms, or turns whole molecules, can give another size or the opposite sign.", "The reference was relaxed with its symmetry held, and is given with its own axes, origin and order of sites.", "The ideal field comes from the path's steepest slope of the energy against the polarisation, with the whole crystal turning over at once. Real crystals switch at far lower fields, by moving the walls between domains, if they don't break down first.", "References were sought only in the crystal's primitive cell. An antipolar order that needs a larger cell wasn't tried, and could lie far lower, even below the crystal.", "The remaining notes are on the crystal's structure and ground state.", "The gap in r²SCAN is typically 20 to 30% too narrow, by our tests."], "caution": "Some of these results are doubtful; see the notes after them.", "values": {"spontaneous_polarisation_μC_per_cm2": 38.2, "switching_barrier_upper_bound_meV_per_atom": 171, "polar_well_depth_upper_bound_meV_per_atom": 159, "ideal_switching_field_upper_bound_MV_per_cm": 87.3, "its_components_along_the_axes_μC_per_cm2": {"c": 38.2}, "quanta_between_branches_μC_per_cm2": {"c": 50.9}, "shifts_along_the_polarisation_Å": {"Ca1": 0.35, "Ca2": 0.28, "Sc": -0.08, "Al": 1.1, "S1": -0.18, "S2": -0.09, "S3": 0.01, "S4": 0.24, "S5": 0.02}, "reference_band_gap_eV": 0.84, "reference_energy_above_the_crystal_meV_per_atom": 159, "reference_structure": {"space_group": "Cmcm", "cell": {"a": 3.828, "b": 18.262, "c": 11.362}, "sites": [["Ca", "8f", 0, 0.4059, 0.0714], ["Sc", "4c", 0, 0.7249, 0.25], ["Al", "4c", 0, 0.0884, 0.25], ["S", "4a", 0, 0, 0], ["S", "4c", 0, 0.527, 0.25], ["S", "4c", 0, 0.8546, 0.25], ["S", "8f", 0, 0.182, 0.1074]]}}, "structure": {"cell": {"a": 3.767, "b": 16.714, "c": 12.063}, "sites": [["Ca", "4a", 0, 0.1108, 0], ["Ca", "4a", 0, 0.131, 0.3512], ["Sc", "4a", 0, 0.2111, 0.6424], ["Al", "4a", 0, 0.4412, 0.2402], ["S", "4a", 0, 0.0476, 0.6347], ["S", "4a", 0, 0.2879, 0.9995], ["S", "4a", 0, 0.311, 0.2926], ["S", "4a", 0, 0.3583, 0.6694], ["S", "4a", 0, 0.4973, 0.9006]], "relaxed_in": "r²SCAN", "starting_structure": "a calculated one from the Alexandria database"}, "ground_state": {"method": "r²SCAN", "program": "dft", "energy_above_hull_meV_per_atom": 28, "magnetic_order": "none"}, "notes_on_the_results": {"notes": ["The shifts of the crystal's sites run from the reference to the crystal, and are measured from the mean of the S atoms. The largest shift in any direction is 1.20 Å, of Al.", "The path has a hump, 66% of the way from the crystal to the reference. It may be far smaller or absent on a better path, and another route could be easier. Without the hump, the barrier would be the reference's own height.", "The path has a gap at every point that was calculated.", "The search went on to far references, which take a large shear, or a shift of over 1.2 Å for some atom or 0.56 Å as a root mean square. Their paths' values are printed only for comparison, since a real crystal may well not switch by so long a route.", "A far one, in space group C2/c, lies 263 meV per atom above the crystal. Its unrelaxed path's barrier is 401 meV per atom, and it carries 63.6 μC/cm².", "A far one, in space group Cmcm, lies 172 meV per atom above the crystal. Its unrelaxed path's barrier is 655 meV per atom, and it carries 63.6 μC/cm²."]}, "run_times": {"this_property": ["r²SCAN relaxation (18 atoms, 24 k-points, 10 steps): 32 s on 4 vCPUs (AMD EPYC).", "r²SCAN relaxation, 5 runs (18 atoms): from 10 s (81 k-points, 2 steps) to 20 s (24 k-points, 14 steps) on 16 vCPUs (AMD EPYC), summing to 73 s.", "r²SCAN single point, 2 runs (18 atoms, 120 k-points): 21 to 22 s each on 4 vCPUs (AMD EPYC).", "r²SCAN single point (18 atoms, 120 k-points): 11 s on 16 vCPUs (AMD EPYC).", "r²SCAN single point with band energies, 6 runs (18 atoms, 81 k-points): from 8 s (bands at 13 k-points) to 18 s (bands at 106 k-points) on 16 vCPUs (AMD EPYC), summing to 81 s.", "r²SCAN single point with band energies (18 atoms, 81 k-points, bands at 13 k-points): 20 s on 4 vCPUs (AMD EPYC).", "r²SCAN single point with Berry-phase polarisation, 27 runs (18 atoms): from 10 s (147 k-points) to 29 s (256 k-points) on 16 vCPUs (AMD EPYC), summing to 7.9 min.", "The learned potential PET-OMat, screening of polarisation-switching paths (18 atoms, 2 paths): 14 s on 4 vCPUs (AMD EPYC).", "Together these used 3.0 vCPU-hours."]}}